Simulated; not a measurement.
{"material": "amorphous SiO₂/largely crystalline HfO₂ with an oxide layer of 75% Nd and 25% Dy", "family": "dipole layers between amorphous silica and largely crystalline hafnia", "design": {"dopant": "Dy", "codopant": "Nd", "share": 75}, "added_cations_1e14_per_cm2": {"Dy": 1.81, "Nd": 5.44}, "method": "Learned potentials made this structure. NEP89 quenched the two films, and PET-MAD relaxed them, and then, with every mass set to 25 u, melted the middle of the stack at 5000 K, held it at 3200 K for 4.5 ps, cooled it to 1400 K in 9 ps and then to 100 K, and relaxed it. r²SCAN in our DFT code at 500 eV (PAW, Γ point, dipole correction) then relaxed it for up to 12 steps, towards 0.12 eV/Å. Atoms tagged 0 stayed where the potentials put them, and those tagged 2 moved as one body. The undoped stacks' and crystalline oxides' values were calculated beforehand in our DFT code, with the same PAW files. A threshold shift is the vacuum step of a blank, which is the same stack with a layer of HfO₂, less this stack's. The learned potential is poor for open 4f shells, so it melted Y in place of Dy, and only the DFT relaxation tells the two apart. There Dy is trivalent, with its 4f electrons held in the core, so their levels are left out of the gap. The learned potential is poor for open 4f shells, so it melted La in place of Nd, and only the DFT relaxation tells the two apart. There Nd is trivalent, with its 4f electrons held in the core, so their levels are left out of the gap.", "check_against_measurements": "This method missed its check: for six elements, differences between mean shifts were 0.32 V off, where 0.25 was allowed and predicting no change gives 0.44. That supports a large change's direction, and not its size. The other quantities are unchecked. Measured with Dy alone, in other stacks: about −0.25 V from a 1 nm cap, of which an unknown share reached the interface (Van Elshocht et al., Journal of Vacuum Science and Technology B 27, 209, 2009). No measured shift was compared for Nd.", "limits": "There is no silicon channel, gate metal or fixed charge, and the layer was put at the interface by hand. The potentials have no explicit long-range electrostatics. PET-MAD's energies favour large dipoles more than r²SCAN's do, so it probably exaggerates differences between layers. The slab's free faces can set its gap. The melt's height is fixed by an assumed volume for each oxide, which the added thickness mostly repeats.", "note": "This is one small glass. Its step scatters from glass to glass by 0.6 to 1.2 V, depending on the layer, so only the mean of many is a prediction. A state's shares are as our DFT code divides it among the atoms, and another division would give other shares.", "caution": "Some of these results are doubtful; see the notes after them.", "zero_of_the_shifts": "The blank only adds HfO₂ to HfO₂, which should shift nothing, yet its vacuum step lies 0.26 ± 0.05 V from that of the stack with no layer, for an unknown cause. So the zero of these shifts is unsure by about that much, and those from the blank were mostly more negative than the measured ones.", "threshold_shift_of_all_cells_V": {"mean": -0.584, "standard_error": 0.072, "cells": 128, "mean_from_the_stack_with_no_layer": -0.319}, "r2SCAN": {"vacuum_step_hafnia_less_silica_eV": -0.941, "slab_gap_eV": 4.314, "highest_filled_state_shares": {"O": 0.94, "Si": 0.01, "Hf": 0.0, "Nd": 0.04, "Dy": 0.0}, "lowest_empty_state_shares": {"O": 0.4, "Si": 0.0, "Hf": 0.6, "Nd": 0.0, "Dy": 0.0}, "threshold_shift_V": -1.062, "largest_force_left_eV_per_angstrom": 0.063, "dopants": {"Dy": {"effective_coordination_number": 5.44, "oxygen_bond_angstrom": 2.261, "share_of_its_oxygens_on_Si": 0.1, "share_of_its_oxygens_on_Hf": 0.8}, "Nd": {"effective_coordination_number": 5.6, "oxygen_bond_angstrom": 2.392, "share_of_its_oxygens_on_Si": 0.5, "share_of_its_oxygens_on_Hf": 0.42}}, "Si_O_Si_bridges": 42, "oxygens_on_one_Si": 12, "O_O_bonds": 0}, "structure_from_the_learned_potentials": {"cell_angstrom": [10.5, 10.5, 30.0], "elements": "O O Si O Si Si Si O O O O Si O O O O O O O Si O Si O Si O Si Si O O Si O Si O O O O O Si O O Si O Si Si O O Si O O O O Si Si O O O Si O Si O O O O O O O O Si O Si Si O Hf O O Hf O Hf O O Hf O Hf O O O O O Hf Hf O O Hf O O O O Hf O O Hf O O O O O O O Hf Hf O O O O Hf O Hf O Hf Hf O O Hf Hf Hf O O Hf O O Hf O Hf O O O O Hf O Hf O O O O O O O Nd Dy O O Nd O O Nd Nd O O O O Nd Dy Nd O", "tags": "01110001101101101001010101101101101111000100010111111011000110001001110122111111122221211221121121211211112212212122222112221121222221112211212111111111111111111111", "positions_angstrom": [[1.367, 3.552, 9.203], [1.218, 5.146, 14.005], [7.073, 4.609, 9.675], [4.718, 4.246, 12.191], [2.68, 0.043, 7.408], [1.785, 3.06, 7.707], [7.221, 2.867, 6.092], [5.049, 9.577, 13.126], [8.928, 9.4, 11.195], [1.906, 1.447, 7.64], [6.565, 0.379, 11.4], [4.28, 8.307, 12.4], [5.672, 4.278, 8.795], [3.101, 9.248, 19.071], [6.748, 8.265, 11.451], [3.459, 10.0, 8.754], [9.059, 1.882, 14.972], [0.466, 3.497, 6.782], [2.461, 7.602, 8.734], [2.382, 4.5, 14.985], [6.526, 1.433, 5.691], [1.341, 8.924, 13.182], [8.234, 2.994, 7.444], [7.332, 9.567, 10.763], [9.153, 5.465, 6.714], [5.749, 5.478, 12.341], [8.26, 1.059, 13.83], [6.089, 9.77, 6.925], [9.806, 1.091, 10.287], [5.637, 0.552, 12.726], [8.081, 5.749, 9.032], [10.328, 10.09, 10.722], [10.326, 3.355, 11.313], [5.876, 3.805, 6.305], [4.863, 4.04, 17.519], [0.855, 9.976, 11.998], [6.554, 5.446, 10.955], [1.263, 3.859, 10.8], [10.291, 7.312, 8.027], [7.688, 7.738, 7.502], [4.943, 3.433, 7.616], [1.079, 6.046, 17.377], [8.811, 6.591, 7.835], [9.366, 3.856, 6.562], [3.839, 0.305, 6.26], [3.881, 8.544, 10.865], [5.399, 0.698, 6.657], [2.466, 3.075, 11.559], [9.442, 5.577, 13.005], [1.225, 5.417, 11.356], [2.845, 8.326, 13.141], [0.494, 5.91, 12.75], [9.07, 2.394, 11.003], [5.242, 8.067, 8.715], [7.919, 3.27, 10.212], [4.865, 6.828, 12.662], [3.756, 8.474, 9.286], [8.5, 3.417, 5.172], [6.584, 8.789, 8.092], [4.45, 1.625, 12.512], [0.442, 7.554, 12.879], [1.533, 9.385, 7.112], [3.312, 3.668, 7.405], [7.314, 9.8, 9.141], [6.585, 1.044, 13.981], [0.505, 9.265, 9.504], [5.182, 1.82, 7.847], [10.074, 6.715, 17.355], [8.535, 1.894, 12.449], [3.716, 3.072, 12.594], [1.046, 8.33, 8.29], [1.209, 9.492, 14.657], [8.38, 9.694, 23.293], [4.882, 0.629, 24.82], [8.365, 9.4, 21.073], [1.332, 0.196, 19.41], [1.364, 9.385, 21.12], [4.854, 5.239, 19.247], [10.148, 9.419, 19.131], [4.858, 9.387, 21.108], [10.131, 2.789, 20.697], [10.127, 5.562, 23.012], [1.375, 4.442, 23.297], [3.13, 0.306, 23.009], [3.128, 5.553, 23.002], [8.087, 0.354, 17.345], [10.13, 0.311, 23.001], [6.949, 3.84, 19.102], [1.394, 5.343, 19.367], [6.629, 7.029, 24.394], [1.377, 0.628, 24.822], [3.323, 5.717, 15.466], [4.867, 0.167, 19.463], [1.375, 3.07, 24.772], [1.343, 6.88, 20.705], [4.757, 7.869, 16.616], [4.874, 3.071, 24.775], [8.344, 5.369, 19.44], [3.127, 3.027, 22.815], [8.315, 6.865, 20.86], [6.672, 2.7, 20.78], [8.376, 5.881, 24.828], [8.898, 5.639, 17.055], [1.397, 4.177, 21.18], [10.132, 4.222, 19.238], [6.622, 1.284, 19.293], [10.128, 8.284, 22.814], [6.628, 8.283, 22.811], [6.555, 7.94, 20.607], [10.129, 7.032, 24.4], [4.879, 5.88, 24.817], [4.856, 6.849, 20.827], [10.13, 3.035, 22.814], [7.176, 7.65, 15.236], [3.129, 7.026, 24.39], [3.129, 8.279, 22.806], [10.13, 1.778, 24.395], [6.63, 0.31, 23.004], [6.63, 1.776, 24.399], [3.082, 2.723, 20.774], [1.341, 1.627, 20.94], [8.38, 0.628, 24.821], [1.378, 9.693, 23.293], [3.129, 1.776, 24.4], [10.086, 8.101, 20.683], [8.367, 4.188, 21.172], [8.378, 8.323, 24.767], [3.143, 7.957, 20.632], [4.878, 8.321, 24.764], [8.381, 3.07, 24.769], [4.878, 4.438, 23.296], [6.63, 5.558, 23.005], [8.379, 4.445, 23.299], [4.872, 1.613, 20.981], [10.102, 1.413, 19.124], [8.418, 1.634, 20.965], [1.381, 8.322, 24.766], [4.88, 9.692, 23.293], [3.142, 1.314, 19.267], [8.428, 0.205, 19.403], [1.381, 5.88, 24.823], [1.585, 0.54, 17.372], [6.624, 3.031, 22.818], [4.916, 0.921, 17.295], [3.215, 6.463, 18.958], [8.668, 10.013, 14.038], [6.551, 6.385, 18.987], [6.398, 9.416, 16.377], [6.548, 2.484, 17.338], [4.873, 4.145, 20.976], [7.169, 3.858, 15.847], [5.76, 5.796, 15.754], [9.897, 6.819, 19.007], [1.671, 3.566, 16.083], [8.19, 7.687, 13.232], [2.611, 7.816, 16.709], [3.255, 3.375, 14.117], [10.178, 8.066, 16.533], [2.813, 3.872, 19.088], [6.504, 9.247, 19.033], [10.189, 10.458, 16.165], [3.045, 2.323, 17.296], [9.148, 4.234, 15.034], [6.755, 5.426, 13.583]]}, "structure_after_r2SCAN": {"cell_angstrom": [10.5, 10.5, 30.0], "elements": "O O Si O Si Si Si O O O O Si O O O O O O O Si O Si O Si O Si Si O O Si O Si O O O O O Si O O Si O Si Si O O Si O O O O Si Si O O O Si O Si O O O O O O O O Si O Si Si O Hf O O Hf O Hf O O Hf O Hf O O O O O Hf Hf O O Hf O O O O Hf O O Hf O O O O O O O Hf Hf O O O O Hf O Hf O Hf Hf O O Hf Hf Hf O O Hf O O Hf O Hf O O O O Hf O Hf O O O O O O O Nd Dy O O Nd O O Nd Nd O O O O Nd Dy Nd O", "tags": "01110001101101101001010101101101101111000100010111111011000110001001110122111111122221211221121121211211112212212122222112221121222221112211212111111111111111111111", "positions_angstrom": [[1.367, 3.552, 9.203], [1.231, 5.23, 13.572], [7.051, 4.638, 9.665], [4.83, 4.155, 12.423], [2.68, 0.043, 7.408], [1.785, 3.06, 7.707], [7.221, 2.867, 6.092], [4.865, 9.568, 13.123], [8.88, 9.373, 11.144], [1.906, 1.447, 7.64], [6.418, 0.33, 11.346], [4.133, 8.262, 12.406], [5.672, 4.278, 8.795], [2.382, 9.216, 18.529], [6.698, 8.246, 11.492], [3.459, 10.0, 8.754], [8.772, 1.883, 14.881], [0.466, 3.497, 6.782], [2.461, 7.602, 8.734], [2.102, 4.572, 14.771], [6.526, 1.433, 5.691], [1.177, 8.919, 13.109], [8.234, 2.994, 7.444], [7.278, 9.529, 10.768], [9.153, 5.465, 6.714], [5.709, 5.508, 12.326], [8.041, 1.098, 13.686], [6.089, 9.77, 6.925], [9.711, 1.087, 10.27], [5.444, 0.521, 12.63], [8.081, 5.749, 9.032], [10.266, 10.091, 10.692], [10.35, 3.277, 11.352], [5.876, 3.805, 6.305], [4.273, 3.946, 17.117], [0.792, 10.055, 11.976], [6.424, 5.452, 10.899], [1.207, 3.926, 10.76], [10.291, 7.312, 8.027], [7.688, 7.738, 7.502], [4.943, 3.433, 7.616], [0.344, 6.212, 16.929], [8.811, 6.591, 7.835], [9.366, 3.856, 6.562], [3.839, 0.305, 6.26], [3.835, 8.547, 10.862], [5.399, 0.698, 6.657], [2.497, 3.332, 11.529], [9.293, 5.626, 12.816], [0.964, 5.523, 11.043], [2.683, 8.306, 13.113], [0.318, 5.979, 12.487], [9.036, 2.422, 10.961], [5.242, 8.067, 8.715], [7.936, 3.329, 10.159], [4.684, 6.762, 12.635], [3.756, 8.474, 9.286], [8.5, 3.417, 5.172], [6.584, 8.789, 8.092], [4.245, 1.587, 12.445], [0.27, 7.616, 12.644], [1.533, 9.385, 7.112], [3.312, 3.668, 7.405], [7.314, 9.8, 9.141], [6.375, 1.025, 13.891], [0.505, 9.265, 9.504], [5.182, 1.82, 7.847], [9.31, 6.764, 16.762], [8.321, 2.039, 12.374], [3.65, 3.097, 12.634], [1.046, 8.33, 8.29], [0.956, 9.341, 14.625], [7.679, 9.687, 22.752], [4.181, 0.622, 24.279], [7.697, 9.395, 20.525], [0.672, 0.231, 18.928], [0.661, 9.371, 20.586], [4.122, 5.204, 18.72], [9.515, 9.453, 18.523], [4.138, 9.368, 20.574], [9.442, 2.82, 20.164], [9.426, 5.555, 22.471], [0.674, 4.436, 22.756], [2.429, 0.299, 22.468], [2.427, 5.546, 22.461], [7.442, 0.33, 16.87], [9.429, 0.304, 22.46], [6.426, 3.76, 18.546], [0.75, 5.301, 18.786], [5.929, 7.022, 23.853], [0.677, 0.621, 24.281], [3.022, 5.766, 15.33], [4.205, 0.159, 18.954], [0.674, 3.063, 24.23], [0.573, 6.882, 20.054], [4.263, 7.926, 16.332], [4.174, 3.064, 24.234], [7.65, 5.371, 18.922], [2.426, 3.02, 22.274], [7.598, 6.847, 20.365], [6.008, 2.698, 20.244], [7.676, 5.875, 24.287], [8.212, 5.605, 16.426], [0.713, 4.189, 20.634], [9.451, 4.298, 18.704], [5.94, 1.261, 18.796], [9.427, 8.278, 22.274], [5.928, 8.276, 22.27], [5.853, 7.919, 20.075], [9.428, 7.025, 23.858], [4.178, 5.873, 24.276], [4.165, 6.841, 20.285], [9.429, 3.028, 22.273], [6.65, 7.83, 14.948], [2.429, 7.02, 23.849], [2.428, 8.272, 22.265], [9.429, 1.771, 23.854], [5.93, 0.303, 22.462], [5.929, 1.769, 23.858], [2.424, 2.712, 20.258], [0.66, 1.65, 20.433], [7.679, 0.621, 24.28], [0.678, 9.686, 22.752], [2.428, 1.769, 23.858], [9.365, 8.105, 20.098], [7.688, 4.192, 20.652], [7.677, 8.316, 24.226], [2.428, 7.945, 20.094], [4.177, 8.314, 24.223], [7.68, 3.063, 24.228], [4.177, 4.432, 22.755], [5.929, 5.551, 22.464], [7.678, 4.438, 22.758], [4.208, 1.602, 20.48], [9.418, 1.442, 18.624], [7.743, 1.637, 20.466], [0.68, 8.315, 24.224], [4.179, 9.686, 22.752], [2.493, 1.301, 18.784], [7.742, 0.223, 18.904], [0.68, 5.874, 24.282], [0.944, 0.623, 16.928], [5.923, 3.024, 22.277], [4.257, 0.88, 16.796], [2.529, 6.456, 18.448], [8.532, 10.081, 13.741], [5.846, 6.314, 18.382], [5.698, 9.551, 15.924], [5.926, 2.456, 16.8], [4.208, 4.135, 20.448], [6.522, 3.789, 15.316], [5.492, 5.958, 15.599], [8.916, 6.998, 18.344], [1.155, 3.749, 15.766], [8.142, 7.73, 13.303], [2.129, 7.81, 16.313], [3.05, 3.317, 14.133], [9.33, 7.979, 15.738], [2.182, 3.87, 18.579], [5.832, 9.243, 18.534], [9.595, 10.318, 15.938], [2.441, 2.278, 16.776], [8.544, 4.18, 14.584], [6.791, 5.61, 13.491]]}, "notes_on_the_results": {"known_limit": "Where our DFT code holds a lanthanide's 4f shell in the core, it uses pslibrary's PAW files with an added f projector. That projector was set by agreement with VASP, so a repeat in VASP isn't wholly independent. "}, "run_times": ["melt and quench of 2 cells with the learned potential PET-MAD, 64 runs (164 atoms): 2,217 to 6,336 s each on 4 vCPUs (AMD EPYC, Intel Xeon).", "r²SCAN relaxation in our DFT code, 128 runs (164 atoms): 153 to 1,060 s each on 16 vCPUs (AMD EPYC, Intel Xeon).", "HSE06 single point in our DFT code, 4 runs (164 atoms): 430 to 1,171 s each on 16 vCPUs (AMD EPYC, Intel Xeon)."]}